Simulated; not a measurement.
{"formula": "La10Ga3Bi3", "space_group": "P-62m", "property": "Bader charges", "method": {"name": "r²SCAN, with Bader's analysis of the density", "program": "our DFT code", "known_error": "In our tests on over 100 crystals, our DFT code's and VASP's mean charges of an element differed by 0.01 e in the median, and by about 0.3 e at most, in perchlorates, where our DFT code's match a calculation with all the electrons."}, "notes": ["A Bader charge is not an oxidation state: in a salt it's usually smaller, and in an alloy it also counts how the atoms share the space.", "Our own script averages the atoms' charges, and gives any maximum of the density on a bond between two like atoms of a non-metal or metalloid to those atoms.", "Electrons between the atoms, as in an electride, count as an atom's unless the density has a maximum there.", "The values leave out spin–orbit coupling."], "structure": {"cell": {"a": 9.386, "c": 6.981}, "sites": [["La", "3f", 0.2374, 0, 0], ["La", "3g", 0.7544, 0, 0.5], ["La", "4h", "1/3", "2/3", 0.2197], ["Ga", "3f", 0.6077, 0, 0], ["Bi", "3g", 0.3943, 0, 0.5]], "relaxed_in": "r²SCAN", "starting_structure": "a calculated one from the Alexandria database"}, "values": {"mean_charges_e": {"La": 1.08, "Ga": -1.75, "Bi": -1.68}, "mean_basin_volumes_Å3": {"La": 28.8, "Ga": 35.9, "Bi": 43.4}, "electrons_outside_the_atoms_per_formula_unit": 0.46}, "ground_state": {"method": "r²SCAN", "program": "our DFT code", "energy_above_hull_meV_per_atom": 67, "magnetic_order": "none"}, "notes_on_the_results": {"notes": ["The density has maxima away from the nuclei, whose 0.46 electrons per formula unit belong to no atom."]}, "run_times": {"this_property": ["Our DFT code, r²SCAN single point with Bader charges (16 atoms, 189 k-points): 3.1 min on 4 vCPUs (Intel Xeon)."]}}